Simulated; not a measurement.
{"formula": "Sr4PdO6", "space_group": "R-3c", "property": "core-level shift in X-ray photoemission", "of": {"line": "Pd 3d", "reference": "palladium, in space group 225"}, "method": {"name": "r²SCAN without spin–orbit coupling, with a core electron taken out of one atom in a supercell of 44 atoms, and the valence electrons relaxed (ΔSCF). Our own script subtracts the reference crystal's result", "program": "VASP 6.6.1, with our DFT code and pydefect 0.10.1 for a charged supercell's images", "known_error": "In our tests on 16 lines of oxides with a gap, 11 shifts were 0.4 to 1.5 eV above the measured ones, by 1.1 on average, and the others, which were Ti's and those of the narrow-gap Bi₂O₂Se, were up to 0.8 below them."}, "notes": ["The hole leaves the supercell charged. The screening part includes a correction of +0.53 eV for its periodic images, with the electrons' permittivity of 4.5 to 4.7 that our DFT code gives in r²SCAN.", "Counted from the valence band's top, as the known error's measurements of such crystals are too, a shift tells as much of that top as of the atom's charge. Counted from the Fermi level, as most spectra are, the line would lie higher by up to that top's real distance from the conduction band. The top is r²SCAN's, whose error differs between kinds of state, so a small shift between two crystals with unlike tops may be the functional's.", "A positive shift is a higher binding energy than the reference's. The initial-state part is from the level's depth in the ground state, and the screening part is positive where the hole is screened less well than in the reference. Satellites, vibrations and surfaces are left out.", "The level's depth is from the crystal's own cell, and the screening part from two runs of the supercell with the same settings, with the hole and without. There the hole's atom is a species of its own, and the others may have softer PAW files.", "The reference was calculated at its measured structure.", "The remaining notes are on the crystal's structure and ground state.", "In our tests on compounds of Rh, Ir, Pd, Pt or Au with oxygen or a halogen, the gap in r²SCAN was typically 30 to 50% narrower than HSE06's, which may itself be too wide."], "values": {"binding_energy_from_the_valence_band_top_eV": 338.18, "binding_energy_shift_eV": 3.1, "initial_state_part_eV": 1.57, "screening_part_eV": 1.54, "counted_from": "the valence band's top", "reference_counted_from": "the Fermi level"}, "structure": {"cell": {"a": 9.725, "c": 11.901}, "sites": [["Sr", "6a", 0, 0, 0.25], ["Sr", "18e", 0.3696, 0, 0.25], ["Pd", "6b", 0, 0, 0], ["O", "36f", 0.0271, 0.1848, 0.4004]], "relaxed_in": "r²SCAN", "starting_structure": "a calculated one from the Materials Project"}, "ground_state": {"method": "r²SCAN", "program": "our DFT code", "energy_above_hull_meV_per_atom": 0, "magnetic_order": "none"}, "run_times": {"this_property": ["Our DFT code, r²SCAN DFPT permittivity and Born charges with their ground state (22 atoms, 54 k-points, 96-point k-mesh for the field's response in a reduced basis): 74 s on one H100 GPU.", "pydefect, image-charge correction: 2 s on 4 vCPUs (AMD EPYC).", "Its runs, timed or not, include those on its reference."]}}